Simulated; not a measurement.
{"formula": "GaTh5Se4", "space_group": "I4/m", "property": "orbital make-up of the electronic states", "method": {"name": "r²SCAN+rVV10, with Löwdin's projections of the states", "program": "our DFT code", "known_error": "In our tests on 61 crystals, our DFT code and VASP agreed within 0.05 eV on a centre and 1 point on a share nine times in ten, but another choice of orbitals often changes a share by 10 to 60% of itself, and typically moves a centre by 0.1 eV, or by 0.3 for an early metal's d and 0.7 for a metal's p."}, "notes": ["Our DFT code projects the states on free atoms' orbitals, made orthogonal by Löwdin's method, and our own script averages over energy, so counts and shares are approximate.", "A shell's centre is the mean energy of the middle 80% of its filled states, over all its element's atoms, and its marks are the means around their 10% and 90% points. Its count includes its share of the bonds, so a formally empty shell has one too.", "Energies are from the Fermi level, and states are counted down to −12 eV, or −17 for Ga 4s, Ga 4p, Th 6d and Se 4p. A shell may have gaps between its marks, so its centre is a mean and needn't be a level. Weight in a distant band can pull a mark far out, and the centre too.", "Densities of states are of both spins, and are converged to about 5%, except beside narrow peaks and in dips. Those at the Fermi level are averaged over about 0.1 eV, so beside a steep edge they take in its tail.", "The rest of the states lies in shells that aren't named, such as most elements' outer s, or in no orbital, as between the atoms. Most metals' empty p shells aren't projected on, so their neighbours' counts and shares take in part of that weight.", "The d shell of Th is wide enough to take in part of the neighbours' states, so its weight in the filled states and at the Fermi level can be too high.", "The f shell of Th is empty in the free atom, so its count is mixed in from other states, and its weight in the filled states and at the Fermi level depends much on the projection.", "These states are calculated without spin–orbit coupling, which would split Se 4p, Th 5f and Th 6d."], "structure": {"cell": {"a": 9.452, "c": 5.95}, "sites": [["Ga", "2a", 0, 0, 0], ["Th", "2b", 0, 0, 0.5], ["Th", "8h", 0.1021, 0.2947, 0], ["Se", "8h", 0.1973, 0.599, 0]], "relaxed_in": "r²SCAN+rVV10", "starting_structure": "a calculated one from the Alexandria database"}, "values": {"filled_shells": {"Ga 4s": {"electrons_per_atom": 1.1, "centre_eV": -6.07, "lower_mark_eV": -6.8, "upper_mark_eV": -4.6}, "Ga 4p": {"electrons_per_atom": 2.2, "centre_eV": -1.55, "lower_mark_eV": -2.9, "upper_mark_eV": -0.6}, "Th 6d": {"electrons_per_atom": 2.8, "centre_eV": -3.07, "lower_mark_eV": null, "upper_mark_eV": -0.4}, "Th 5f": {"electrons_per_atom": 0.6, "centre_eV": -1.77, "lower_mark_eV": -5.1, "upper_mark_eV": -0.2}, "Se 4p": {"electrons_per_atom": 4.2, "centre_eV": -4.99, "lower_mark_eV": -6.1, "upper_mark_eV": -4.2}}, "states_at_the_fermi_level_per_eV_per_atom": 0.59, "mean_states_per_eV_per_atom_in_ranges_from_the_fermi_level": {"−1.5 to 0 eV": 0.52, "−0.3 to 0 eV": 0.57, "0 to 0.3 eV": 0.73, "0 to 1.5 eV": 1.42}, "shares_at_the_fermi_level_percent": {"Th 6d": 52, "Th 5f": 34, "Ga 4p": 4, "Se 4p": 3, "the rest": 7}, "states_at_the_fermi_level_per_eV_per_atom_of_its_element": {"Ga 4s": 0.004, "Ga 4p": 0.25, "Th 6d": 0.61, "Th 5f": 0.4, "Se 4p": 0.044}}, "ground_state": {"method": "r²SCAN+rVV10", "program": "our DFT code", "energy_above_hull_meV_per_atom": 5, "magnetic_order": "none"}, "notes_on_the_results": {"notes": ["Part of Th 6d lies far down, among the s bands, which pull its lower mark down to −8.5 eV, so that isn't given as a value.", "Within 1.5 eV of the Fermi level the density of states, per eV and atom and averaged over about 0.1 eV, is highest (3.50) at the upper end of that range. Within 1.5 eV of the Fermi level it is lowest (0.40) at −1.00 eV."]}, "run_times": {"this_property": ["Our DFT code, r²SCAN+rVV10 single point with density of states (10 atoms, 7×7×7 k-mesh, 13×13×13 k-mesh for the density of states): 1.8 min on 16 vCPUs (Intel Xeon)."]}}